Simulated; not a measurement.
{"formula": "Hf3Co2Ru", "space_group": "P4/mmm", "property": "electric field gradients and quadrupole couplings", "method": {"name": "r²SCAN", "program": "dft", "known_error": "In our tests on 74 crystals, none a known magnet or with a U, 83 quadrupole couplings lay typically 10% from the measured ones, but small ones can be far off, and in four salts with nearly degenerate d orbitals Fe's Mössbauer splittings were mostly 1.6 to 3 times too large."}, "notes": ["The gradients are for atoms at rest. Vzz is the tensor's principal value of largest size. A coupling is the size of eQVzz/h, for the isotope's tabulated quadrupole moment Q (Stone, IAEA, INDC(NDS)-0833, 2021). A site's number counts its element's sites in the structure's order.", "Spin–orbit coupling is left out, which can move the gradients at and beside Hf. In our tests it moved some heavy elements' by next to nothing, and Bi's in Bi₂Se₃ by over half.", "The gradients are those of the magnetic state, whose order, uneven filling of the orbitals or slight distortion can give a site a gradient or an asymmetry that the structure's symmetry forbids. Where it makes a site's atoms differ, the largest is given. An NQR line leaves out the hyperfine field of that order, which would split it.", "The remaining notes are on the crystal's structure and ground state.", "r²SCAN puts the magnetic metals Cr, Fe and Co too low in energy beside many of their compounds, so one that has been made can seem unstable, most of all where that element is among its competing phases.", "r²SCAN can give a metal moments that are too large, or that the real one lacks, and can choose the wrong order."], "caution": "Some of these results are doubtful; see the notes after them.", "structure": {"cell": {"a": 3.187, "c": 9.604}, "sites": [["Hf", "1a", 0, 0, 0], ["Hf", "2g", 0, 0, 0.3297], ["Co", "2h", 0.5, 0.5, 0.1661], ["Ru", "1d", 0.5, 0.5, 0.5]], "relaxed_in": "r²SCAN", "starting_structure": "a calculated one from the Alexandria database"}, "values": {"sites": {"Hf1": {"Vzz_1e21_V_per_m2": -2.06, "asymmetry": 0.0, "isotope": "177Hf", "quadrupole_coupling_size_MHz": 168, "highest_NQR_line_MHz": 36.0}, "Hf2": {"Vzz_1e21_V_per_m2": 0.38, "asymmetry": 0.0, "isotope": "177Hf", "quadrupole_coupling_size_MHz": 30.8, "highest_NQR_line_MHz": 6.59}, "Co": {"Vzz_1e21_V_per_m2": -0.1, "asymmetry": 0.0, "Vzz_axis": "along c", "isotope": "59Co", "quadrupole_coupling_size_MHz": 1.03, "highest_NQR_line_MHz": 0.22}, "Ru": {"Vzz_1e21_V_per_m2": null}}}, "ground_state": {"method": "r²SCAN", "program": "dft", "energy_above_hull_meV_per_atom": 11, "magnetic_order": "ferromagnetic"}, "notes_on_the_results": {"notes": ["In 10²¹ V/m², Vzz comes out as +0.19 (asymmetry 0.00) at Ru. That isn't given as a value, since it changes much with the k-points.", "At Co, a coarser mesh of k-points changes the gradient by 7%.", "By Löwdin's projections, Co's d orbitals hold 7.77 electrons, and dxy + dx²−y² − (dxz + dyz)/2 − dz² is −0.02, with z along the axis of Vzz. These counts move charge from anions to cations, so they compare only between sites with like neighbours, and to about 0.03 electron. A positive imbalance makes Vzz more positive, but uneven p orbitals, which aren't counted, often outweigh it.", "At Hf1 and Hf2, a coarser mesh of k-points may change the gradient by up to a quarter, or by 0.04 × 10²¹ V/m² where it is small."]}, "run_times": {"this_property": ["r²SCAN single point with electric field gradients, 2 runs (6 atoms, spin-polarised): 33 s (1,960 k-points) and 63 s (3,888 k-points) on 16 vCPUs (AMD EPYC).", "r²SCAN single point (6 atoms, 968 k-points, spin-polarised): 74 s on 4 vCPUs (AMD EPYC).", "Together these used 31 vCPU-minutes."]}}